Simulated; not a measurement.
{"formula": "C8N2F4", "space_group": "P2_12_12_1", "property": "electric field gradients and quadrupole couplings", "method": {"name": "r²SCAN+rVV10", "program": "dft", "known_error": "In our tests on 74 crystals, 83 quadrupole couplings of various elements lay typically 10% from the measured ones, and within 25% four times in five, though small ones can be far off."}, "notes": ["The gradients are for atoms at rest. Vzz is the tensor's principal value of largest size. A coupling is the size of eQVzz/h, for the isotope's tabulated quadrupole moment Q (Stone, IAEA, INDC(NDS)-0833, 2021). A site's number counts its element's sites in the structure's order.", "The remaining notes are on the crystal's structure and ground state.", "In a crystal of molecules, the gap in r²SCAN+rVV10 was typically 35 to 45% narrower than by G₀W₀ in our tests."], "caution": "Some of these results are doubtful; see the notes after them.", "structure": {"cell": {"a": 5.485, "b": 10.417, "c": 12.279}, "sites": [["C", "4a", 0.0894, 0.1189, 0.1252], ["C", "4a", 0.0896, 0.0089, 0.0573], ["C", "4a", 0.0945, 0.4187, 0.4309], ["C", "4a", 0.0931, 0.6341, 0.2978], ["C", "4a", 0.2247, 0.0076, 0.4785], ["C", "4a", 0.225, 0.4577, 0.7861], ["C", "4a", 0.2242, 0.565, 0.8527], ["C", "4a", 0.2253, 0.7877, 0.6147], ["N", "4a", 0.0665, 0.0191, 0.4172], ["N", "4a", 0.067, 0.7151, 0.6063], ["F", "4a", 0.0523, 0.4418, 0.7127], ["F", "4a", 0.0502, 0.6518, 0.8429], ["F", "4a", 0.1009, 0.3155, 0.4931], ["F", "4a", 0.0965, 0.7362, 0.234]], "relaxed_in": "r²SCAN+rVV10", "starting_structure": "a measured one from the Crystallography Open Database"}, "values": {"sites": {"C1": {"Vzz_1e21_V_per_m2": -0.95, "asymmetry": 0.83}, "C2": {"Vzz_1e21_V_per_m2": -0.94, "asymmetry": 0.76}, "C3": {"Vzz_1e21_V_per_m2": 3.49, "asymmetry": 0.86}, "C4": {"Vzz_1e21_V_per_m2": 3.58, "asymmetry": 0.85}, "C5": {"Vzz_1e21_V_per_m2": -3.09, "asymmetry": 0.02}, "C6": {"Vzz_1e21_V_per_m2": 3.66, "asymmetry": 0.74}, "C7": {"Vzz_1e21_V_per_m2": 3.71, "asymmetry": 0.7}, "C8": {"Vzz_1e21_V_per_m2": -3.13, "asymmetry": 0.03}, "N1": {"Vzz_1e21_V_per_m2": -8.37, "asymmetry": 0.19, "Vzz_axis": "towards a neighbouring C", "isotope": "14N", "quadrupole_coupling_size_MHz": 4.14, "highest_NQR_line_MHz": 3.3}, "N2": {"Vzz_1e21_V_per_m2": -8.5, "asymmetry": 0.17, "Vzz_axis": "towards a neighbouring C", "isotope": "14N", "quadrupole_coupling_size_MHz": 4.2, "highest_NQR_line_MHz": 3.33}, "F1": {"Vzz_1e21_V_per_m2": 29.0, "asymmetry": 0.19}, "F2": {"Vzz_1e21_V_per_m2": 29.0, "asymmetry": 0.19}, "F3": {"Vzz_1e21_V_per_m2": 28.8, "asymmetry": 0.17}, "F4": {"Vzz_1e21_V_per_m2": 28.8, "asymmetry": 0.16}}}, "ground_state": {"method": "r²SCAN+rVV10", "program": "dft", "energy_above_hull_meV_per_atom": 406, "magnetic_order": "none"}, "notes_on_the_results": {"notes": ["By Löwdin's projections, N1's p orbital along the axis of Vzz holds 1.50 electrons, and the two across it 1.09 each on average; N2's p orbital along the axis of Vzz holds 1.50 electrons, and the two across it 1.09 each on average. These counts move charge from anions to cations, so they compare only between sites with like neighbours, and to about 0.03 electron. In our tests such counts followed large changes of a gradient, but not always those of about 10%.", "Where the asymmetry is near 1, Vzz's sign and axis say little.", "The remaining notes are on the crystal's structure and ground state.", "Its volume ends 6% smaller than in the measured structure from which it began. The calculation leaves out thermal and zero-point expansion."]}, "run_times": {"this_property": ["r²SCAN+rVV10 single point with electric field gradients (56 atoms, 60 k-points): 15 s on 16 vCPUs (AMD EPYC).", "r²SCAN+rVV10 single point (56 atoms, 60 k-points): 61 s on 16 vCPUs (AMD EPYC).", "Together these used 20 vCPU-minutes."]}}